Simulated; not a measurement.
{"formula": "BeCl2", "space_group": "Ibam", "property": "point defect", "of": {"defect": "F on Cl's site"}, "method": {"name": "r²SCAN+rVV10 supercell at one k-point, searched from several starting structures in PBEsol, corrected for its size, and set against HSE06's band edges", "program": "VASP 6.6.1, with our DFT code for the band edges and the permittivity, and pydefect 0.10.1 for the correction"}, "notes": ["Charges from +2 to −4 were calculated, in a supercell of 48 atoms whose images lie 10.4 Å apart. There, at one mean-value k-point, away from Γ, VASP relaxed 22 defect structures with PBEsol, and then, with r²SCAN+rVV10, the best at each charge that the defect held. A relaxation stops, often at its first step in the second functional, once it is predicted to gain under 4 meV more in the first or 8 meV in the second, and that gain is counted. One that runs out of steps may have up to 50 meV left. The size correction (after Kumagai and Oba) uses a static permittivity of 3.0 to 4.8 by axis.", "The remaining notes are on the crystal's structure and ground state.", "A real form can lie above another if it is made at high pressure or temperature. DFT can also misrank two forms, as r²SCAN puts rutile above anatase, and hcp Co above bcc.", "The gap of a halide in r²SCAN+rVV10 is typically 25 to 35% too narrow, by our tests."], "caution": "Some of these results are doubtful; see the notes after them.", "values": {"stable_charges": null, "transition_levels": null, "formation_energy_with_fermi_level_at_valence_band_top_eV": null, "formation_energy_with_fermi_level_in_mid_gap_eV": null}, "structure": {"cell": {"a": 5.155, "b": 9.693, "c": 5.204}, "sites": [["Be", "4a", 0, 0, 0.25], ["Cl", "8j", 0.2129, 0.1135, 0]], "relaxed_in": "r²SCAN+rVV10", "starting_structure": "a measured one from the Crystallography Open Database"}, "ground_state": {"method": "r²SCAN+rVV10", "program": "our DFT code", "energy_above_hull_meV_per_atom": 16, "magnetic_order": "none"}, "notes_on_the_results": {"notes": ["The band edges are HSE06's, by our DFT code, 7.9 eV apart. Aligned by the mean electrostatic potential, HSE06's valence-band top lies 0.63 eV below r²SCAN+rVV10's, and its conduction-band bottom 0.21 eV above r²SCAN+rVV10's, whose gap is 7.01 eV with the supercell's settings. Unless it is said below, a deep level stays put while those edges move, so its depth changes by that edge's shift.", "The defect's levels aren't settled, since at a charge of −4 the whole cell rearranged. Started from the same rearrangement, the perfect supercell gains nothing that matters in PBEsol, so the rearrangement is the defect's own, and reaches too far for this cell.", "The study goes on without counting those runs of the defect, so none of the numbers below is settled. That leaves no calculated state at a charge of −4, though one there may be stable. It may lie far lower, so any formation energy below may be far too high, and any charge beyond those that were calculated is a guess. As the Fermi level rises through the gap, the defect's charge goes from +1 to 0, then −2, then −3. (+1/0) lies 0.74 eV above the valence-band top and 7.11 eV below the conduction-band bottom: its hole traps itself on a pair of Cl that were 3.67 Å apart. That comes from the closed shell's own orbital, counted from the band edge, which avoids the self-interaction that spreads such a carrier. This level moves with that edge, so HSE06's shift is no part of its depth. This study doesn't try the perfect crystal, which may trap a hole as deeply by itself. (0/−2) lies 7.13 eV above the valence-band top and 0.73 eV below the conduction-band bottom. It takes more than one electron at once (negative U), and there the charge −1 lies 0.75 eV higher. (−2/−3) lies 7.14 eV above the valence-band top and 0.71 eV below the conduction-band bottom.", "At a charge of 0, it has 2 Be at 1.58 Å, where Cl had 2 Be at 2.03 Å, and lies 0.6 Å off the site. At a charge of −2, it has 2 Be at 1.59 Å, where Cl had 2 Be at 2.03 Å (of which 2 Be are now 3.40 to 3.75 Å away), and lies 2.1 Å off the site, and 2 Be atoms have moved 0.9 to 1.1 Å towards the defect's site. At a charge of −3, with one unpaired electron and 83% of the atoms' spin on three Be, it has 2 Be at 1.56 Å, where Cl had 2 Be at 2.03 Å (of which 2 Be are now 3.12 to 3.47 Å away), and lies 2.0 Å off the site, and one Be atom has moved 2.7 Å towards the defect's site. At a charge of +1 the defect has the trapped hole. It is shared by two Cl, which close from 3.67 to 2.70 Å and hold 52% and 42% of its orbital.", "Formation energy, not settled: 0.39 eV with the Fermi level in mid-gap (−0.35 eV at the valence-band top and −1.76 eV at the conduction-band bottom), under the conditions of growth that favour the defect most, with chemical potentials, counted from the elements at 0 K, of −5.29 eV for F and −2.54 eV for Cl, in equilibrium with solid BeF₂ from the Materials Project. Where the energy is below zero, the defect would form until it had moved the Fermi level.", "At a charge of +1 the defect can capture an electron from the conduction-band bottom, which frees 7.11 eV. Its luminescence isn't settled, since its levels aren't, so these numbers are only for information. The atoms then move, by 6.0 amu^½ Å in mass-weighted distance, and give 1.44 eV to phonons, so the emission peaks at 5.67 eV. Of that relaxation, 0.20 eV is the correction for the cell's size, mostly for the ions' polarisation beyond it. The motion and its forces are only those within the cell. By the forces that set off that motion, the phonons' mean energy is 49 meV, and so the Huang–Rhys factor is 29. That makes the band 0.63 eV wide at half its height in the cold, and 0.73 eV at 300 K. The two states' parabolas cross 5.6 eV up, which is the classical barrier to capture without light. Any error in HSE06's gap passes into these energies.", "At a charge of −4 at least one starting structure didn't settle, or rearranged the whole cell, and is left out.", "These further numbers aren't settled. A state at a charge of −4 isn't counted, since the whole cell rearranged. If it is counted, then by r²SCAN+rVV10's own states, at 0, −1, −2, −3 and −4, without the trapped one, (0/−4) lies 0.73 eV below the conduction-band bottom.", "At a charge of −2 and −3 it has moved so far that it is really an interstitial beside a vacancy. An electron that might trap itself beside it wasn't sought. Only the nearest neighbours are listed, so longer bonds may be left out.", "The remaining notes are on the crystal's structure and ground state.", "The crystal lies 16 meV per atom above another structure of this formula, a measured one (COD 1526854) in space group I4_1/acd."], "on_the_method": {"known_error": "This sort of defect wasn't checked systematically, but donors' levels deeper than 0.1 eV were 0.4 eV from measured ones on average, and anion vacancies' 0.6 eV; formation energies were 0.5 eV off for Schottky and Frenkel pairs, nearly all in halides, and a like calculation of neutral oxygen vacancies was 0.8 eV off."}}, "run_times": {"this_property": ["Our DFT code, r²SCAN single point, 2 runs (6 atoms): 5 s (75 k-points) and 6 s (300 k-points) on 4 vCPUs (AMD EPYC).", "Our DFT code, r²SCAN single point with band energies, 2 runs (6 atoms, 75 k-points): 5 s (bands at 11 k-points) and 6 s (bands at 96 k-points) on 4 vCPUs (AMD EPYC).", "Our DFT code, HSE06 single point with band energies (6 atoms, 48 k-points, bands at 2 k-points): 14 s on 16 vCPUs (Intel Xeon).", "Our DFT code, r²SCAN single point with band energies (6 atoms, 128 k-points, bands at 4 k-points): 6 s on 4 vCPUs (Intel Xeon).", "Our DFT code, r²SCAN DFPT Γ-point phonons, permittivity and Born charges with their ground state (6 atoms, 75 k-points, further k-points of its own for the field's response): 11 s on 4 vCPUs (AMD EPYC).", "pydefect, finite-size charge corrections, 29 runs: 2 to 3 s each on 4 vCPUs (Intel Xeon), summing to 60 s.", "Its runs, timed or not, include those on the perfect crystal, and any on an element, but not those behind its hull of competing phases."]}}